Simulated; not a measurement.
{"material": "amorphous Ta₅₇Mg₃₃Al₁₀ oxide", "family": "amorphous high-κ oxides", "design": {"base": "Ta", "second": "Al", "second_percent": 10, "third": "Mg", "third_percent": 33, "fourth": null, "fourth_percent": 0, "nitrogen": 0}, "nominal_atomic_percent": {"Al": 3.44, "Mg": 11.36, "O": 65.58, "Ta": 19.62}, "method": "The learned potential PET-MAD-S 1.6 cooled 6 melts of about 98 atoms (starting temperature 3800 to 4200 K) at 83 to 93 K/ps, with its pressure corrected to DFT's, to 45% of their starting temperature, and then to 300 K in a few ps. r²SCAN+rVV10 then relaxed each glass's atoms and volume at 0 K. Springs kept the hot anions from pairing. So fast a quench leaves more disorder than a real glass has, and the composition may really crystallise or unmix. VASP then calculated the cells in r²SCAN+rVV10 at one k-point, without spin. A cell counts as relaxed if no force is over 0.15 eV/Å. A learned potential proposes how the ions follow a strain or a field, and directions in which it slides are pinned. That can leave one cell's modulus a fifth too high. The moduli are Voigt's averages, an upper bound. Neighbours are counted within 1.32 times the cation's usual distance to its three nearest anions, and their means are over the cations. The mean bond length averages each kind of bond's median. The formation energy is from the elements' crystals and molecules, whose runs had their own cutoff and k-meshes, with no correction. The electrons' responses are plain r²SCAN's. The spectrum is of independent electrons on a finer mesh, with the empty bands raised by HSE06's shift. Tauc's line is fitted where α is 30,000 to 200,000 per cm, and no gap is given where it ends well below the cells' lowest transitions. The index is at 633 nm, from ε∞ in a finite field, with that spectrum's dispersion.", "check_against_measurements": {"summary": "Against measurements on dense films and bulk glasses of oxides and oxynitrides, this method's mean error, and its root-mean-square error in a change, were: density 1% low and 5% (45 cases); Young's modulus 18% low and 21% (29 cases); index 1% high and 3% (34 cases); dielectric constant κ 3% low and 37% (76 cases); Tauc gap 13% low and 23% (31 cases, and 1 with no value). Over amorphous materials of all sorts, they were 1% high and 2% for 50 bond lengths, and 1% high and 13% for 53 coordination numbers. No formation energy or thermal conductivity was compared.", "properties": {"density": {"bar": "met", "least_change_taken_as_resolved": "12%"}, "Young's modulus": {"bar": "missed, with an error in a change of 21% (23% among films), against a bar of 11% and 64% for predicting no change", "least_change_taken_as_resolved": "26%"}, "refractive index": {"bar": "missed, with an error in a change of 4.1% among films, against a bar of 3.5% and 19% for predicting no change", "least_change_taken_as_resolved": "7%"}, "dielectric constant κ": {"bar": "missed, with an error in a change of 37% (45% among films), against a bar of 15% and 90% for predicting no change", "least_change_taken_as_resolved": "57%"}, "Tauc gap": {"bar": "missed, with an error in a change of 23%, against a bar of 9% and 39% for predicting no change", "least_change_taken_as_resolved": "26%"}, "mean bond length": {"bar": "missed, with an error in a change of 2.7% among films, against a bar of 2% and 22% for predicting no change", "least_change_taken_as_resolved": "4%"}, "mean coordination number": {"bar": "missed, with an error in a change of 13% (15% among films), against a bar of 10% and 69% for predicting no change", "least_change_taken_as_resolved": "17%"}}}, "density_g_per_cm3": {"mean": 6.473, "standard_error": 0.1, "cells": 6}, "youngs_modulus_gpa": {"mean": 102.176, "standard_error": 6.849, "cells": 6}, "refractive_index": {"mean": 1.959, "standard_error": 0.025, "cells": 4}, "static_dielectric_constant": {"mean": 15.05, "standard_error": 0.901, "cells": 4}, "tauc_gap_ev": {"mean": 4.9, "standard_error": 0.061, "cells": 4}, "mean_coordination": {"mean": 5.379, "standard_error": 0.085, "cells": 6}, "mean_bond_length_angstrom": {"mean": 1.978, "standard_error": 0.009, "cells": 6}, "formation_energy_ev_per_atom": {"mean": -3.053, "standard_error": 0.007, "cells": 6}, "reuss_lower_bound_on_youngs_modulus_gpa": 89.686, "neighbours": {"Al": {"O": {"number": 4.35, "median_distance_angstrom": 1.784}}, "Mg": {"O": {"number": 5.164, "median_distance_angstrom": 2.045}}, "O": {"Al": {"number": 0.225, "median_distance_angstrom": 1.784}, "Mg": {"number": 0.894, "median_distance_angstrom": 2.045}, "Ta": {"number": 1.703, "median_distance_angstrom": 1.968}}, "Ta": {"O": {"number": 5.681, "median_distance_angstrom": 1.968}}}, "spectrum": {"note": "Near and below the gap it includes the defect states that so fast a quench leaves.", "photon_energy_ev": [3.9, 4.4, 4.9, 5.4, 5.9, 6.4, 6.9, 7.4, 7.9], "epsilon_2": [0.0, 0.0, 0.019, 0.471, 1.704, 3.246, 4.346, 4.62, 4.52]}, "notes_on_the_results": {"remarks": ["HSE06's highest filled and lowest empty levels at Γ, which may be a defect's, lie 4.85, 4.86, 4.96, 4.83 eV apart in the cells. It puts the six levels on each side of the gap 1.09 eV further apart, on average, than r²SCAN does.", "Tauc's line is fitted to the cells' mean r²SCAN spectrum of independent electrons, raised by that much, where α is 30,000 to 200,000 cm⁻¹. α first reaches 10,000 cm⁻¹ at 5.10 eV and 100,000 cm⁻¹ at 5.65 eV.", "The cells' own indices are 1.969, 1.921, 1.919, 2.023, and those cells' mean density is 6.466 g/cm³."]}, "run_times": ["melt and quench on the learned potential PET-MAD-S 1.6 (with VASP's single points, to correct its pressure), 6 runs (96 to 102 atoms): 2,913 to 7,277 s each on 4 vCPUs (AMD EPYC, Intel Xeon).", "r²SCAN+rVV10 relaxation in VASP, 6 runs (96 to 102 atoms): 261 to 2,104 s each on 16 vCPUs (AMD EPYC, Intel Xeon).", "r²SCAN response to a field in VASP, 4 runs (96 to 102 atoms): 760 to 1,563 s each on 16 vCPUs (AMD EPYC, Intel Xeon).", "r²SCAN+rVV10 force constants in VASP, 4 runs (96 to 102 atoms): 384 to 679 s each on 16 vCPUs (AMD EPYC).", "r²SCAN+rVV10 elastic constants in VASP, 6 runs (96 to 102 atoms): 610 to 1,033 s each on 16 vCPUs (AMD EPYC, Intel Xeon).", "HSE06 levels in VASP, 4 runs (96 to 102 atoms): 146 to 272 s each on 16 vCPUs (AMD EPYC, Intel Xeon).", "r²SCAN optical spectrum in VASP, 4 runs (96 to 102 atoms): 370 to 864 s each on 16 vCPUs (AMD EPYC, Intel Xeon).", "r²SCAN response to a field in VASP (again, by damped steps, as the Born charges had missed their sum rule) (102 atoms): 2,857 s on 16 vCPUs (AMD EPYC)."]}